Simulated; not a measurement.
{"formula": "Ag3PO4", "space_group": "R3c", "property": "a calculation that gave no result", "of": {"calculation": "a switching path"}, "method": {"name": "a switching path, for the crystal as relaxed in r²SCAN", "program": "The DFT code for the ground state"}, "notes": ["The remaining notes are on the crystal's structure and ground state.", "r²SCAN puts Cu's and Ag's filled d levels too high, so such a compound's gap is typically 0.8 to 1.5 eV too narrow, and can close."], "caution": "The crystal's structure or ground state is in some doubt; see the notes after the results.", "structure": {"cell": {"a": 8.51, "c": 10.457}, "sites": [["Ag", "18b", 0.0337, 0.2652, 0], ["P", "6a", 0, 0, 0.2318], ["O", "6a", 0, 0, 0.0815], ["O", "18b", 0.087, 0.1984, 0.2785]], "relaxed_in": "r²SCAN", "starting_structure": "a calculated one from the Alexandria database"}, "ground_state": {"method": "r²SCAN", "program": "dft", "energy_above_hull_meV_per_atom": 10, "magnetic_order": "none"}, "notes_on_the_results": {"notes": ["The polarisation would be the change from a reference, a non-polar structure halfway to the reversed crystal, and each one that DFT was given couldn't be relaxed, or changed too far as it relaxed. The search found only far references, which take a large shear, or a shift of over 1.2 Å for some atom or 0.56 Å as a root mean square. A real crystal may well not switch by so long a route. Of six far references that were found, DFT was given only the nearest two.", "The remaining notes are on the crystal's structure and ground state.", "The crystal lies 10 meV per atom above another structure of this formula, one built by analogy with a form of Ag₃VO₄, in space group C2/c."]}, "run_times": {"this_calculation": ["The learned potential PET-OMat, screening of polarisation-switching paths (16 atoms, 6 paths): 25 s on 4 vCPUs (Intel Xeon).", "r²SCAN relaxation, 5 runs (16 atoms): from 11 s (200 k-points, 2 steps) to 38 s (96 k-points, 18 steps) on 16 vCPUs (AMD EPYC), summing to 2.0 min.", "r²SCAN single point (16 atoms, 480 k-points): 18 s on 16 vCPUs (AMD EPYC).", "Together these used 39 vCPU-minutes."]}}